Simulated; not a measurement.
{"formula": "C8H18N2O12Se2V2", "space_group": "P-1", "property": "effective masses", "method": {"name": "r²SCAN+U+rVV10 without spin–orbit coupling or phonons, as the bare bands' conductivity masses, averaged over each edge's carriers at 300 K", "program": "The DFT code and BoltzTraP2 26.3.1"}, "notes": ["A carrier's mass is the harmonic mean over directions.", "The distance to the next band is the least at one k-point, among the states within 0.1 eV of the edge.", "The moments are held in their order, which a real crystal may have lost at 300 K. Another order, even of nearly the same energy, can halve or double a heavy mass.", "Values are capped at 50 mₑ. A heavier mass is only rough, and the interpolation's noise can make it far too light.", "These masses can depend strongly on the U, and with the same U two codes differed by a quarter in one of our tests. Real carriers in such a crystal may hop as small polarons, which are left out.", "Coordinates of k are in the reciprocal axes of the conventional cell.", "The remaining notes are on the crystal's structure and ground state.", "r²SCAN+U+rVV10 can choose the wrong magnetic order, or give one to a crystal that really has none.", "A U can give moments to a compound with one d electron that really has none, as it does the metal SrVO₃, and VO₂, whose ions really pair."], "caution": "Some of these results are doubtful; see the notes after them.", "values": {"electron_mass_mₑ": 31, "electron_masses_by_direction_mₑ": {"at 7° from the normal to the ab plane": 14, "at 3° from a": "over 50", "at 2° from the normal to the ac plane": "over 50"}, "electron_mass_within_layers_mₑ": 22, "electron_density_of_states_mass_mₑ": 18, "effective_density_of_conduction_states_at_300_K_per_cm3": 1.9e+21, "conduction_bottom_at": "Γ", "distance_to_the_next_conduction_band_of_its_spin_eV": 0.02, "hole_mass_mₑ": 17, "hole_masses_by_direction_mₑ": {"along a": 5.7, "at 17° from the normal to the ab plane": "over 50", "at 10° from the normal to the ac plane": "over 50"}, "hole_mass_within_layers_mₑ": 11, "hole_density_of_states_mass_mₑ": 14, "effective_density_of_valence_states_at_300_K_per_cm3": 1.3e+21, "valence_top_at": "zone-boundary point k = (0.5, 0, 0)", "distance_to_the_next_valence_band_of_its_spin_eV": 1.42}, "structure": {"cell": {"a": 6.26, "b": 8.303, "c": 9.215, "alpha": 91.53, "beta": 105.66, "gamma": 107.88}, "sites": [["N", "2i", 0.0326, 0.0472, 0.2085], ["H", "2i", 0.0355, 0.8412, 0.0723], ["H", "2i", 0.0328, 0.1726, 0.1947], ["H", "2i", 0.18, 0.1783, 0.7375], ["H", "2i", 0.2264, 0.9854, 0.6808], ["H", "2i", 0.2622, 0.0388, 0.0827], ["H", "2i", 0.1932, 0.1217, 0.4414], ["H", "2i", 0.2373, 0.9365, 0.3684], ["H", "2i", 0.3356, 0.074, 0.8744], ["H", "2i", 0.3918, 0.1458, 0.331], ["V", "2i", 0.2496, 0.604, 0.8093], ["C", "2i", 0.0537, 0.5926, 0.4863], ["C", "2i", 0.0763, 0.9789, 0.0715], ["C", "2i", 0.1953, 0.0562, 0.7696], ["C", "2i", 0.2296, 0.0635, 0.3474], ["O", "2i", -0.0039, 0.6279, 0.3539], ["O", "2i", 0.0671, 0.3777, 0.1979], ["O", "2i", 0.1925, 0.6943, 0.6011], ["O", "2i", 0.227, 0.4454, 0.9648], ["O", "2i", 0.3979, 0.785, 0.9093], ["O", "2i", 0.4883, 0.5283, 0.7533], ["Se", "2i", 0.2823, 0.5289, 0.1482]], "relaxed_in": "r²SCAN+U+rVV10 (U = 1 eV on V)", "starting_structure": "a measured one from the Crystallography Open Database"}, "ground_state": {"method": "r²SCAN+U+rVV10", "program": "dft", "energy_above_hull_meV_per_atom": 220, "magnetic_order": "antiferromagnetic"}, "notes_on_the_results": {"notes": ["Electrons, whose edge lies at Γ: 13.7 mₑ at 7° from the normal to the ab plane, 51 at 3° from a and 300 at 2° from the normal to the ac plane, with a harmonic mean of 31.2. Within the layers the mass runs from 13.7 mₑ at 7° from the normal to the ab plane to 51 at 2° from a, with a harmonic mean of 21.6, or 21.5 with the heavier counted as 50. Their density-of-states mass, with all bands and valleys, is 17.8 mₑ. At the edge's own wavevector, the next band of its spin lies 0.16 eV higher. Among the states within 0.1 eV of the edge, that vertical distance falls to about 0.02 eV.", "Holes, whose edge lies at the zone-boundary point k = (0.5, 0, 0): 5.70 mₑ along a, 1000 at 17° from the normal to the ab plane and 1700 at 10° from the normal to the ac plane, with a harmonic mean of 16.9. Within the layers the mass runs from 5.70 mₑ along a to 1000 at 7° from the normal to the ab plane, with a harmonic mean of 11.3, or 10.2 with the heavier counted as 50. Their density-of-states mass, with all bands and valleys, is 13.8 mₑ. At the edge's own wavevector, the next band of its spin lies 1.58 eV lower. Among the states within 0.1 eV of the edge, that vertical distance falls to about 1.42 eV.", "HSE06 puts the conduction bottom at zone-boundary point k = (0, 0.5, 0), so the electrons' masses may differ from these."], "on_the_method": {"known_error": "We have no test on magnets or on bands as narrow as its electrons' and holes', whose masses depend strongly on the functional and the U, and whose real carriers often hop as small polarons."}}, "run_times": {"this_property": ["r²SCAN+U+rVV10 single point with band energies, 4 runs (44 atoms, 96 k-points, spin-polarised): from 2.0 min (bands at 71 k-points) to 3.5 min (bands at 320 k-points) on 16 vCPUs (AMD EPYC), summing to 12 min.", "BoltzTraP2, band interpolation and Boltzmann transport (44 atoms, 8 bands, 333 irreducible k-points): 4 s on 4 vCPUs (AMD EPYC).", "Together these used 3.2 vCPU-hours."]}}